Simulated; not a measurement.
{"formula": "Ba3Au2", "space_group": "R-3", "property": "Mössbauer parameters", "of": {"nucleus": "197Au"}, "method": {"name": "r²SCAN", "program": "dft", "known_error": "Those of linear gold(I) were 11 to 38% too small, and those of square-planar gold(III) up to 1.9 mm/s off, most of all where the measured one is near zero. These runs use the DFT code's usual PAW data, as the ground state did."}, "notes": ["The hyperfine field rests on the calculated magnetic order, leaves out its orbital and dipolar parts, which can be as large, and isn't given as a value. It has hardly been tested at this nucleus, and may be several times off.", "Spin–orbit coupling is left out, which can move the gradients at and beside Au. In our tests it moved some heavy elements' by next to nothing, and Bi's in Bi₂Se₃ by over half.", "The gradients are those of the magnetic state, whose order, uneven filling of the orbitals or slight distortion can give a site a gradient or an asymmetry that the structure's symmetry forbids.", "The line was fitted to shifts from −1.47 to +2.45 mm/s, so one outside that range may be further off."], "caution": "The crystal's structure or ground state is in some doubt; see the notes after the results.", "structure": {"cell": {"a": 10.064, "c": 19.551}, "sites": [["Ba", "3a", 0, 0, 0], ["Ba", "6c", 0, 0, 0.1972], ["Ba", "18f", 0.0059, 0.2634, 0.5918], ["Au", "18f", 0.0217, 0.6168, 0.5715]], "relaxed_in": "r²SCAN", "starting_structure": "a calculated one from the Materials Project"}, "values": {"sites": {"Au": {"isomer_shift_mm_per_s": null, "quadrupole_splitting_mm_per_s": -0.9, "Vzz_1e21_V_per_m2": -8.25, "asymmetry": 0.38, "Vzz_axis": "at 81° to its shortest bond (to Ba)", "contact_hyperfine_field_T": null}}}, "ground_state": {"method": "r²SCAN", "program": "dft", "energy_above_hull_meV_per_atom": 0, "magnetic_order": "ferromagnetic", "kind_of_order_is_decided_in_this_method": false}, "notes_on_the_results": {"notes": ["The parameters are for atoms at rest. Velocities are for the γ ray of 77.3 keV. The splitting has the sign of eQVzz, for the ground level's tabulated quadrupole moment Q of +547 mb (Stone, IAEA, INDC(NDS)-0833, 2021).", "At Au the isomer shift comes out as +7.31 mm/s.", "At Au the calculation gives a contact hyperfine field of +9.8 T, counted as positive along the crystal's net spin moment.", "The isomer shift is against a source in Pt, from the density at the nucleus by a straight line that is fitted to the measured shifts of 12 sites. It misses those by nearly a fifth of their range, so the shift isn't given as a value.", "The remaining notes are on the crystal's structure and ground state.", "The magnetic order is undecided, since the lowest states are too close to rank with confidence. DFT often gives a metal weak moments that the real one lacks, so this one's may not be real.", "We don't give the band gap with spin–orbit coupling, which is in doubt."]}, "run_times": {"this_property": ["r²SCAN single point with electric field gradients (15 atoms, 400 k-points, spin-polarised): 4.2 min on 16 vCPUs (Intel Xeon).", "r²SCAN single point with electric field gradients on a coarser k-mesh as a check (15 atoms, 162 k-points, spin-polarised): 2.2 min on 16 vCPUs (Intel Xeon).", "Together these used 1.7 vCPU-hours."]}}